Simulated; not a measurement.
{"formula": "TaZn2", "space_group": "P6_3/mmc", "property": "Bader charges", "method": {"name": "r²SCAN, with Bader's analysis of the density", "program": "our DFT code", "known_error": "In our tests on over 100 crystals, our DFT code's and VASP's mean charges of an element differed by 0.01 e in the median, and by about 0.3 e at most, in perchlorates, where our DFT code's match a calculation with all the electrons."}, "notes": ["A Bader charge is not an oxidation state: in a salt it's usually smaller, and in an alloy it also counts how the atoms share the space.", "Our own script averages the atoms' charges, and gives any maximum of the density on a bond between two like atoms of a non-metal or metalloid to those atoms.", "Electrons between the atoms, as in an electride, count as an atom's unless the density has a maximum there.", "The values leave out spin–orbit coupling."], "values": {"mean_charges_e": {"Ta": 0.62, "Zn": -0.31}, "mean_basin_volumes_Å3": {"Ta": 17.1, "Zn": 13.3}}, "structure": {"cell": {"a": 4.994, "c": 16.161}, "sites": [["Ta", "4e", 0, 0, 0.0913], ["Ta", "4f", "1/3", "2/3", 0.1565], ["Zn", "4f", "1/3", "2/3", 0.6268], ["Zn", "6g", 0.5, 0, 0], ["Zn", "6h", 0.8392, 0.6784, 0.25]], "relaxed_in": "r²SCAN", "starting_structure": "a calculated one from the Materials Project"}, "ground_state": {"method": "r²SCAN", "program": "our DFT code", "energy_above_hull_meV_per_atom": 0, "magnetic_order": "none"}, "run_times": {"this_property": ["Our DFT code, r²SCAN single point with Bader charges (24 atoms, 300 k-points): 25 s on 16 vCPUs (AMD EPYC)."]}}